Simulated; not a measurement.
{"formula": "Y2IrAu", "space_group": "P4/mmm", "property": "electric field gradients and quadrupole couplings", "method": {"name": "r²SCAN", "program": "dft", "known_error": "In our tests on 74 crystals, 83 quadrupole couplings of various elements lay typically 10% from the measured ones, and within 25% four times in five, though small ones can be far off."}, "notes": ["Spin–orbit coupling is left out, which can move the gradients at and beside Ir and Au. In our tests it moved some heavy elements' by next to nothing, and Bi's in Bi₂Se₃ by over half."], "caution": "Some of these results are doubtful; see the notes after them.", "structure": {"cell": {"a": 3.472, "c": 7.135}, "sites": [["Y", "2g", 0, 0, 0.2347], ["Ir", "1c", 0.5, 0.5, 0], ["Au", "1d", 0.5, 0.5, 0.5]], "relaxed_in": "r²SCAN", "starting_structure": "a calculated one from the Alexandria database"}, "values": {"sites": null}, "ground_state": {"method": "r²SCAN", "program": "dft", "energy_above_hull_meV_per_atom": 13, "magnetic_order": "none"}, "notes_on_the_results": {"notes": ["The gradients are for atoms at rest. Vzz is the tensor's principal value of largest size, in 10²¹ V/m², and η its asymmetry. C_Q is the size of eQVzz/h, for ¹⁹⁷Au, which has spin 3/2 and Q = +547 mb (Stone, IAEA, INDC(NDS)-0833, 2021). None is given as a value, since a gradient at Au didn't settle.", "The gradient at Au didn't settle, since its Vzz of about +1.07 changes by 0.45 on a coarser mesh of k-points.", "Vzz at other sites: Y −0.48, Ir +3.84.", "At another element's site that isn't called unsure, a coarser mesh of k-points may change the gradient by up to a quarter, or by 0.04 × 10²¹ V/m² where it is small.", "The remaining notes are on the crystal's structure and ground state.", "Learned potentials relaxed some other structures of this formula and put them higher, and DFT didn't calculate them, so one may still be lower."]}, "run_times": {"this_property": ["r²SCAN single point with electric field gradients (4 atoms, 11,264 k-points, 800 eV cutoff): 28 s on 16 vCPUs (AMD EPYC).", "r²SCAN single point with electric field gradients (4 atoms, 4,536 k-points, 800 eV cutoff): 2.0 min on 4 vCPUs (Intel Xeon).", "Together these used 16 vCPU-minutes."]}}